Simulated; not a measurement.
{"material": "amorphous Hf₀.₆Ga₀.₄O₁.₈ on Si", "family": "amorphous insulators on silicon, germanium and other cubic channels", "design": {"channel": "Si", "host": "Hf", "guest": "Ga", "share": 0.4, "nitrogen": 0}, "what": "one periodic stack of amorphous Hf₀.₆Ga₀.₄O₁.₈ and Si(001), with two interfaces", "formula": "Ga16Hf24O88Si88", "method": "A stack is periodic, with two abrupt interfaces on Si(001), and has no native oxide, interlayer, hydrogen or fixed charge. The insulator has just enough extra anions to take the electrons of the faces' cut bonds. The insulator was melted and quenched between the faces by the learned potential PET-MAD, with every mass set to 25 u, under restraints that keep the channel whole, its back bonds free of anions, the anions apart and the film unpolarised. Then r²SCAN relaxed it for up to about eight steps at one k-point, with the channel's inner planes held, and lined up the two sides by the potentials at their atoms. The insulator's edges are medians over 6 cells of the glass alone, which PET-MAD quenched and r²SCAN relaxed. They are from PBE0 with 1/ε∞ of exact exchange, in one snapshot of PET-MAD's zero-point and 300 K vibrations. The channel's edges are HSE06's at r²SCAN's lattice, with the valence edge raised as spin–orbit coupling raises r²SCAN's. The code is our DFT code, but for the channel's lattice and spin–orbit shift and the glass's ε∞, which are VASP's.", "check_against_measurements": {"summary": "This method failed its check, against internal photoemission from one group on 12 channels and photoemission from seven groups on silicon. Between channels, a change in the insulator's conduction edge over the channel's valence edge was 0.68 eV off (root mean square), where 0.5 was allowed and predicting no change gives 0.70. A change of insulator was 0.69 eV off for electrons, against 0.64, and 0.87 for holes, against 0.92. Without silica, both were about twice as far off as predicting no change. Against internal photoemission, the conduction edges of insulators other than silica lay 0.5 eV too low on silicon, on average, and 0.5 eV too high on germanium. Barriers for holes were 0.7 eV too high on average, and Al₂O₃'s and HfO₂'s on silicon 0.9 to 2.3 eV too high. Nine of the alloy channels weren't compared, SiGe among them. The channel's gap, which the barrier for electrons subtracts, is unchecked, as are the density, the permittivity and the bonds.", "properties": {}}, "caveats": ["The potential feels no long-range field, and it sets where the ions near the interface end up, and so the interface's dipole. Melting eight pairs again in r²SCAN moved their mean barriers by up to 0.7 eV, and the standard errors leave that out.", "A stack has a gap if r²SCAN gives it over 0.3 eV at its one k-point. The others are averaged in, and the mean is unsound if they are the majority.", "By our own rule, a cell is partly crystallised if its cations' strongest Bragg peak is over half a perfect crystal's. Glassy ones have 0.15 to 0.4 of it, and some lie between.", "The hybrid's gaps of these glasses can miss those of real films by about 2 eV either way. Silica's is 9.9 eV against a measured 8.9 (Afanas'ev and Stesmans, 2000)."], "against_photoemission": "This very pair wasn't compared. In the check's HfO₂ on Si, the insulator's conduction edge over the channel's valence edge is 0.65 eV below the median of 3 series of measurements (whose values span 0.1 eV), and the barrier for holes is 1.12 eV above the median of 6 series of measurements (whose values span 0.6 eV). In the check's Hf₀.₇Si₀.₃O₂ on Si, the insulator's conduction edge over the channel's valence edge is 0.37 eV below the median of 2 series of measurements (whose values span 0.5 eV), and the barrier for holes is 1.20 eV above the median of 2 series of measurements (whose values span 0.6 eV). In the check's Hf₀.₉Si₀.₁O₂ on Si, the insulator's conduction edge over the channel's valence edge is 0.25 eV below one group's measured value, and the barrier for holes is 0.63 eV above one group's measured value. This design may miss by another amount.", "this_stack": {"electron_barrier_ev": 1.504, "hole_barrier_ev": 3.155, "r2scan_gap_at_one_k_point_ev": 0.242}, "mean_of_all_stacks": {"electron_barrier_ev": 0.793, "hole_barrier_ev": 3.866, "percent_with_a_gap": 90.0}, "partly_crystallised": false, "strongest_bragg_peak_of_the_cations": 0.313, "mean_atom_of_the_channel_faces": {"bonds_to_insulator_anions": 2.0, "bonds_to_insulator_cations": 0.0, "bonds_along_the_face": 0.0, "share_with_under_four_bonds": 0.0}, "largest_force_left_ev_angstrom": 0.084, "quench_ps": 13.8, "structure_from_learned_potential": {"lattice_angstrom": [[10.88, 0.0, 0.0], [0.0, 10.88, 0.0], [0.0, 0.0, 29.655]], "sites_fractional": [["Si", 0.9686, 0.9724, 0.4561], ["Si", 0.2538, 0.2736, 0.4612], ["Si", 0.0076, 0.5269, 0.4626], ["Si", 0.2288, 0.7168, 0.4676], ["Si", 0.5005, 0.0403, 0.4659], ["Si", 0.7304, 0.2226, 0.4642], ["Si", 0.4608, 0.4792, 0.4677], ["Si", 0.7649, 0.7711, 0.4572], ["Si", 0.1157, 0.3825, 0.4151], ["Si", 0.3666, 0.1348, 0.4139], ["Si", 0.1272, 0.8674, 0.4177], ["Si", 0.3664, 0.6182, 0.4158], ["Si", 0.622, 0.379, 0.4219], ["Si", 0.8673, 0.122, 0.4127], ["Si", 0.6089, 0.8807, 0.4186], ["Si", 0.875, 0.6312, 0.4119], ["Si", 0.9975, 0.2497, 0.3687], ["Si", 0.2483, 0.9979, 0.3697], ["Si", 0.0038, 0.7514, 0.3669], ["Si", 0.2456, 0.4978, 0.3673], ["Si", 0.5019, 0.2547, 0.3695], ["Si", 0.74, 0.9962, 0.368], ["Si", 0.4953, 0.748, 0.3703], ["Si", 0.747, 0.4983, 0.3702], ["Si", 0.125, 0.125, 0.321], ["Si", 0.375, 0.375, 0.321], ["Si", 0.125, 0.625, 0.321], ["Si", 0.375, 0.875, 0.321], ["Si", 0.625, 0.125, 0.321], ["Si", 0.875, 0.375, 0.321], ["Si", 0.625, 0.625, 0.321], ["Si", 0.875, 0.875, 0.321], ["Si", 0.0, 0.0, 0.2752], ["Si", 0.25, 0.25, 0.2752], ["Si", 0.0, 0.5, 0.2752], ["Si", 0.25, 0.75, 0.2752], ["Si", 0.5, 0.0, 0.2752], ["Si", 0.75, 0.25, 0.2752], ["Si", 0.5, 0.5, 0.2752], ["Si", 0.75, 0.75, 0.2752], ["Si", 0.125, 0.375, 0.2293], ["Si", 0.375, 0.125, 0.2293], ["Si", 0.125, 0.875, 0.2293], ["Si", 0.375, 0.625, 0.2293], ["Si", 0.625, 0.375, 0.2293], ["Si", 0.875, 0.125, 0.2293], ["Si", 0.625, 0.875, 0.2293], ["Si", 0.875, 0.625, 0.2293], ["Si", 0.0, 0.25, 0.1834], ["Si", 0.25, 0.0, 0.1834], ["Si", 0.0, 0.75, 0.1834], ["Si", 0.25, 0.5, 0.1834], ["Si", 0.5, 0.25, 0.1834], ["Si", 0.75, 0.0, 0.1834], ["Si", 0.5, 0.75, 0.1834], ["Si", 0.75, 0.5, 0.1834], ["Si", 0.125, 0.125, 0.1376], ["Si", 0.375, 0.375, 0.1376], ["Si", 0.125, 0.625, 0.1376], ["Si", 0.375, 0.875, 0.1376], ["Si", 0.625, 0.125, 0.1376], ["Si", 0.875, 0.375, 0.1376], ["Si", 0.625, 0.625, 0.1376], ["Si", 0.875, 0.875, 0.1376], ["Si", 0.0051, 0.992, 0.0932], ["Si", 0.2598, 0.2434, 0.0903], ["Si", 0.0069, 0.4909, 0.0909], ["Si", 0.2549, 0.7467, 0.0917], ["Si", 0.5002, 0.9977, 0.0917], ["Si", 0.7558, 0.2478, 0.0937], ["Si", 0.5032, 0.4951, 0.0913], ["Si", 0.7598, 0.742, 0.0922], ["Si", 0.1389, 0.3692, 0.0446], ["Si", 0.3821, 0.1177, 0.0408], ["Si", 0.1229, 0.8633, 0.0463], ["Si", 0.382, 0.6238, 0.046], ["Si", 0.6332, 0.3675, 0.0472], ["Si", 0.8832, 0.1215, 0.051], ["Si", 0.6331, 0.8718, 0.0511], ["Si", 0.8811, 0.6119, 0.0447], ["Si", 0.0255, 0.2208, 0.0043], ["Si", 0.2254, 0.0043, 0.0005], ["Si", 0.0289, 0.7102, 0.9996], ["Si", 0.2506, 0.5105, 0.9981], ["Si", 0.5473, 0.2188, 0.9994], ["Si", 0.7504, 0.0044, 0.0069], ["Si", 0.5326, 0.7322, 0.004], ["Si", 0.7326, 0.5095, 0.9992], ["Hf", 0.884, 0.6553, 0.6558], ["O", 0.2117, 0.9827, 0.6668], ["Hf", 0.3885, 0.5163, 0.8909], ["O", 0.7324, 0.1151, 0.7222], ["O", 0.4005, 0.9575, 0.601], ["O", 0.6127, 0.0655, 0.5856], ["Hf", 0.6001, 0.4257, 0.6098], ["Hf", 0.5831, 0.7844, 0.8939], ["O", 0.7507, 0.5706, 0.8154], ["O", 0.2343, 0.7753, 0.8231], ["O", 0.4745, 0.3324, 0.7645], ["O", 0.7791, 0.2478, 0.5174], ["O", 0.9563, 0.847, 0.6582], ["O", 0.4705, 0.0732, 0.716], ["O", 0.3297, 0.4353, 0.6846], ["Ga", 0.6172, 0.9948, 0.7094], ["O", 0.1656, 0.3046, 0.7841], ["O", 0.4326, 0.0459, 0.5144], ["Hf", 0.4145, 0.6666, 0.5613], ["O", 0.8814, 0.8063, 0.8399], ["O", 0.1384, 0.6095, 0.992], ["Hf", 0.5345, 0.2453, 0.887], ["O", 0.0199, 0.084, 0.7192], ["O", 0.5502, 0.5931, 0.9037], ["O", 0.4126, 0.8826, 0.7719], ["O", 0.6305, 0.6191, 0.998], ["O", 0.6125, 0.7769, 0.8282], ["Ga", 0.2262, 0.159, 0.6474], ["Hf", 0.2359, 0.2241, 0.8339], ["Hf", 0.0509, 0.8268, 0.8047], ["O", 0.2533, 0.604, 0.7443], ["Ga", 0.7321, 0.2843, 0.7066], ["O", 0.7643, 0.4617, 0.9485], ["O", 0.984, 0.7494, 0.9507], ["Hf", 0.9051, 0.2521, 0.8983], ["Hf", 0.6147, 0.7109, 0.6954], ["O", 0.626, 0.1202, 0.4757], ["O", 0.851, 0.7511, 0.5925], ["Hf", 0.7658, 0.7675, 0.7869], ["O", 0.9322, 0.4761, 0.505], ["O", 0.5454, 0.0987, 0.8433], ["O", 0.8669, 0.8725, 0.4751], ["O", 0.6515, 0.8531, 0.7416], ["Ga", 0.5625, 0.9101, 0.6032], ["Hf", 0.067, 0.2672, 0.7261], ["O", 0.596, 0.4031, 0.8577], ["O", 0.4182, 0.7189, 0.6979], ["O", 0.7683, 0.3005, 0.6051], ["O", 0.9191, 0.8785, 0.7539], ["O", 0.3945, 0.1972, 0.6413], ["O", 0.9098, 0.0561, 0.8962], ["O", 0.8908, 0.2897, 0.6895], ["O", 0.2846, 0.7264, 0.6119], ["O", 0.2337, 0.0525, 0.8771], ["Ga", 0.9471, 0.3313, 0.6322], ["O", 0.5727, 0.7599, 0.574], ["O", 0.0332, 0.0208, 0.8099], ["O", 0.5259, 0.2879, 0.9516], ["O", 0.2879, 0.6597, 0.9044], ["Hf", 0.2931, 0.6086, 0.6692], ["O", 0.163, 0.8736, 0.7453], ["O", 0.9534, 0.2754, 0.9609], ["Ga", 0.0856, 0.5964, 0.7384], ["O", 0.9184, 0.2501, 0.7824], ["Hf", 0.3025, 0.007, 0.7331], ["Hf", 0.7289, 0.5302, 0.8859], ["O", 0.1027, 0.2746, 0.657], ["O", 0.5959, 0.3415, 0.675], ["O", 0.3162, 0.0875, 0.7965], ["Hf", 0.3827, 0.6966, 0.7741], ["O", 0.3638, 0.3668, 0.4792], ["O", 0.1256, 0.1145, 0.9888], ["O", 0.6486, 0.1092, 0.9906], ["O", 0.1023, 0.9392, 0.5813], ["O", 0.4159, 0.5634, 0.823], ["O", 0.2703, 0.9378, 0.9538], ["O", 0.3614, 0.3255, 0.8695], ["O", 0.722, 0.2033, 0.8893], ["O", 0.6952, 0.9286, 0.9019], ["O", 0.7577, 0.7018, 0.9078], ["O", 0.4226, 0.8951, 0.8754], ["O", 0.7236, 0.5049, 0.5651], ["Ga", 0.3717, 0.058, 0.9189], ["O", 0.8746, 0.4112, 0.8622], ["Ga", 0.045, 0.919, 0.7026], ["O", 0.7256, 0.3879, 0.7591], ["O", 0.9856, 0.2917, 0.5714], ["Ga", 0.7111, 0.0497, 0.8605], ["Ga", 0.2442, 0.8944, 0.6107], ["O", 0.1162, 0.6211, 0.4811], ["Hf", 0.429, 0.1422, 0.5738], ["O", 0.5213, 0.3011, 0.5728], ["Ga", 0.7274, 0.6752, 0.5591], ["Hf", 0.4207, 0.2874, 0.7012], ["Hf", 0.5692, 0.464, 0.7906], ["Ga", 0.8495, 0.3894, 0.5471], ["O", 0.0741, 0.2286, 0.8715], ["O", 0.9297, 0.4988, 0.6321], ["O", 0.9973, 0.6483, 0.7878], ["O", 0.3183, 0.4617, 0.9536], ["Hf", 0.8787, 0.8525, 0.9099], ["O", 0.069, 0.8686, 0.8809], ["O", 0.5019, 0.7985, 0.9574], ["O", 0.892, 0.0565, 0.5848], ["O", 0.3021, 0.7444, 0.5144], ["O", 0.7575, 0.996, 0.8069], ["O", 0.4494, 0.5468, 0.6137], ["Hf", 0.8832, 0.0692, 0.7676], ["Ga", 0.7551, 0.1516, 0.5736], ["Hf", 0.8813, 0.439, 0.7907], ["O", 0.1841, 0.2212, 0.5048], ["O", 0.0085, 0.4466, 0.7412], ["Hf", 0.2488, 0.8252, 0.8877], ["O", 0.6204, 0.8826, 0.6601], ["O", 0.8339, 0.9278, 0.9732], ["Hf", 0.0762, 0.1363, 0.5501], ["O", 0.015, 0.0387, 0.5007], ["O", 0.7135, 0.7, 0.5002], ["O", 0.253, 0.186, 0.7149], ["O", 0.5536, 0.6167, 0.7535], ["O", 0.6937, 0.6121, 0.6463], ["Ga", 0.0633, 0.0466, 0.8696], ["O", 0.4785, 0.5478, 0.5163], ["Ga", 0.44, 0.9826, 0.8201], ["O", 0.7977, 0.6725, 0.7201], ["O", 0.2359, 0.1394, 0.5848], ["O", 0.0986, 0.6433, 0.6794], ["Ga", 0.9433, 0.8983, 0.5976]]}, "structure_after_r2scan": {"lattice_angstrom": [[10.88, 0.0, 0.0], [0.0, 10.88, 0.0], [0.0, 0.0, 29.655]], "sites_fractional": [["Si", 0.9709, 0.9803, 0.4533], ["Si", 0.2526, 0.2771, 0.4591], ["Si", 0.0042, 0.527, 0.4607], ["Si", 0.2258, 0.7202, 0.464], ["Si", 0.4988, 0.0448, 0.463], ["Si", 0.7306, 0.2273, 0.462], ["Si", 0.4591, 0.4866, 0.4649], ["Si", 0.7659, 0.7732, 0.4606], ["Si", 0.113, 0.3836, 0.4127], ["Si", 0.3639, 0.1368, 0.4111], ["Si", 0.1271, 0.8712, 0.4156], ["Si", 0.3657, 0.6234, 0.413], ["Si", 0.621, 0.3838, 0.4207], ["Si", 0.8667, 0.1274, 0.4105], ["Si", 0.6091, 0.8799, 0.4185], ["Si", 0.8699, 0.6327, 0.4115], ["Si", 0.9979, 0.2501, 0.3673], ["Si", 0.2484, 0.9981, 0.3682], ["Si", 0.0025, 0.751, 0.3674], ["Si", 0.246, 0.4984, 0.367], ["Si", 0.5029, 0.256, 0.3693], ["Si", 0.7405, 0.9959, 0.3685], ["Si", 0.4971, 0.7497, 0.3695], ["Si", 0.7467, 0.4989, 0.3694], ["Si", 0.125, 0.125, 0.321], ["Si", 0.375, 0.375, 0.321], ["Si", 0.125, 0.625, 0.321], ["Si", 0.375, 0.875, 0.321], ["Si", 0.625, 0.125, 0.321], ["Si", 0.875, 0.375, 0.321], ["Si", 0.625, 0.625, 0.321], ["Si", 0.875, 0.875, 0.321], ["Si", 0.0, 0.0, 0.2752], ["Si", 0.25, 0.25, 0.2752], ["Si", 0.0, 0.5, 0.2752], ["Si", 0.25, 0.75, 0.2752], ["Si", 0.5, 0.0, 0.2752], ["Si", 0.75, 0.25, 0.2752], ["Si", 0.5, 0.5, 0.2752], ["Si", 0.75, 0.75, 0.2752], ["Si", 0.125, 0.375, 0.2293], ["Si", 0.375, 0.125, 0.2293], ["Si", 0.125, 0.875, 0.2293], ["Si", 0.375, 0.625, 0.2293], ["Si", 0.625, 0.375, 0.2293], ["Si", 0.875, 0.125, 0.2293], ["Si", 0.625, 0.875, 0.2293], ["Si", 0.875, 0.625, 0.2293], ["Si", 0.0, 0.25, 0.1834], ["Si", 0.25, 0.0, 0.1834], ["Si", 0.0, 0.75, 0.1834], ["Si", 0.25, 0.5, 0.1834], ["Si", 0.5, 0.25, 0.1834], ["Si", 0.75, 0.0, 0.1834], ["Si", 0.5, 0.75, 0.1834], ["Si", 0.75, 0.5, 0.1834], ["Si", 0.125, 0.125, 0.1376], ["Si", 0.375, 0.375, 0.1376], ["Si", 0.125, 0.625, 0.1376], ["Si", 0.375, 0.875, 0.1376], ["Si", 0.625, 0.125, 0.1376], ["Si", 0.875, 0.375, 0.1376], ["Si", 0.625, 0.625, 0.1376], ["Si", 0.875, 0.875, 0.1376], ["Si", 0.0033, 0.9937, 0.0925], ["Si", 0.2587, 0.2452, 0.0896], ["Si", 0.0057, 0.4928, 0.0899], ["Si", 0.2543, 0.7478, 0.0912], ["Si", 0.4998, 0.9982, 0.0908], ["Si", 0.755, 0.2496, 0.0929], ["Si", 0.5025, 0.4964, 0.0907], ["Si", 0.7589, 0.7435, 0.0914], ["Si", 0.1393, 0.3724, 0.0429], ["Si", 0.3812, 0.1198, 0.0392], ["Si", 0.1222, 0.8648, 0.0451], ["Si", 0.3821, 0.6264, 0.0447], ["Si", 0.6329, 0.3704, 0.0454], ["Si", 0.8824, 0.1247, 0.0493], ["Si", 0.6332, 0.8737, 0.0492], ["Si", 0.8814, 0.6156, 0.0424], ["Si", 0.0261, 0.224, 0.003], ["Si", 0.2222, 0.0081, 0.9997], ["Si", 0.0305, 0.7136, 0.9971], ["Si", 0.2506, 0.516, 0.9967], ["Si", 0.5463, 0.222, 0.9977], ["Si", 0.7475, 0.0107, 0.0054], ["Si", 0.5319, 0.7346, 0.0024], ["Si", 0.7315, 0.5138, 0.9973], ["Hf", 0.8979, 0.6696, 0.6532], ["O", 0.2137, 1.0, 0.6643], ["Hf", 0.3887, 0.5244, 0.8896], ["O", 0.7345, 0.1315, 0.7204], ["O", 0.3957, 0.9703, 0.5974], ["O", 0.6073, 0.0759, 0.5805], ["Hf", 0.5916, 0.426, 0.6043], ["Hf", 0.5807, 0.7956, 0.8936], ["O", 0.7504, 0.5871, 0.8127], ["O", 0.2359, 0.7927, 0.8211], ["O", 0.4831, 0.3494, 0.7606], ["O", 0.7787, 0.2521, 0.5141], ["O", 0.9632, 0.8617, 0.656], ["O", 0.4705, 0.0877, 0.7112], ["O", 0.3369, 0.45, 0.6814], ["Ga", 0.6191, 0.0108, 0.7088], ["O", 0.168, 0.3179, 0.7818], ["O", 0.4281, 0.0567, 0.5103], ["Hf", 0.4104, 0.6791, 0.5588], ["O", 0.881, 0.8213, 0.8374], ["O", 0.1393, 0.6137, 0.9859], ["Hf", 0.5363, 0.2577, 0.8853], ["O", 0.0142, 0.1005, 0.7163], ["O", 0.5505, 0.6051, 0.8995], ["O", 0.4151, 0.8987, 0.7697], ["O", 0.6293, 0.6227, 0.9913], ["O", 0.6042, 0.7898, 0.8258], ["Ga", 0.2286, 0.1762, 0.6459], ["Hf", 0.2344, 0.2373, 0.8328], ["Hf", 0.052, 0.8411, 0.8039], ["O", 0.2586, 0.6284, 0.7391], ["Ga", 0.7341, 0.3002, 0.7048], ["O", 0.7658, 0.4662, 0.9458], ["O", 0.987, 0.7588, 0.9481], ["Hf", 0.9039, 0.2655, 0.8974], ["Hf", 0.6214, 0.7274, 0.6914], ["O", 0.626, 0.1225, 0.4689], ["O", 0.8636, 0.7614, 0.5895], ["Hf", 0.7589, 0.7844, 0.7881], ["O", 0.9286, 0.4724, 0.5017], ["O", 0.5414, 0.1094, 0.8424], ["O", 0.87, 0.8786, 0.4694], ["O", 0.6563, 0.8662, 0.738], ["Ga", 0.557, 0.9236, 0.6022], ["Hf", 0.0667, 0.282, 0.7251], ["O", 0.597, 0.4154, 0.8549], ["O", 0.4269, 0.7329, 0.6903], ["O", 0.7589, 0.3096, 0.5998], ["O", 0.9199, 0.8933, 0.752], ["O", 0.3959, 0.2173, 0.637], ["O", 0.9075, 0.0696, 0.8928], ["O", 0.8907, 0.3072, 0.685], ["O", 0.2804, 0.739, 0.6087], ["O", 0.2356, 0.0667, 0.8743], ["Ga", 0.9572, 0.3504, 0.6303], ["O", 0.5636, 0.7772, 0.5702], ["O", 0.0342, 0.0371, 0.8084], ["O", 0.5279, 0.2948, 0.9497], ["O", 0.2809, 0.6631, 0.8979], ["Hf", 0.2978, 0.6226, 0.6667], ["O", 0.1635, 0.8899, 0.743], ["O", 0.9565, 0.2823, 0.9593], ["Ga", 0.0902, 0.6101, 0.7369], ["O", 0.9181, 0.2662, 0.7781], ["Hf", 0.3041, 0.0215, 0.7314], ["Hf", 0.7297, 0.5406, 0.885], ["O", 0.1078, 0.2954, 0.6556], ["O", 0.5974, 0.3515, 0.6707], ["O", 0.3164, 0.1043, 0.7937], ["Hf", 0.3866, 0.7127, 0.7743], ["O", 0.3621, 0.3734, 0.4733], ["O", 0.1227, 0.1165, 0.9846], ["O", 0.6462, 0.1123, 0.9858], ["O", 0.1025, 0.9525, 0.5781], ["O", 0.4165, 0.5757, 0.8198], ["O", 0.2659, 0.9436, 0.9514], ["O", 0.3638, 0.3373, 0.8658], ["O", 0.7227, 0.2162, 0.8846], ["O", 0.6944, 0.9382, 0.8983], ["O", 0.7584, 0.7133, 0.9044], ["O", 0.4194, 0.9026, 0.8743], ["O", 0.7111, 0.5106, 0.5605], ["Ga", 0.3683, 0.0681, 0.9202], ["O", 0.8736, 0.423, 0.8589], ["Ga", 0.04, 0.9344, 0.7031], ["O", 0.7287, 0.4078, 0.7553], ["O", 0.9832, 0.2994, 0.57], ["Ga", 0.7091, 0.061, 0.8583], ["Ga", 0.2413, 0.9076, 0.6103], ["O", 0.1142, 0.6225, 0.4754], ["Hf", 0.4229, 0.153, 0.5708], ["O", 0.5144, 0.3102, 0.564], ["Ga", 0.7207, 0.6828, 0.5678], ["Hf", 0.4237, 0.3008, 0.6995], ["Hf", 0.5722, 0.4822, 0.7889], ["Ga", 0.844, 0.3994, 0.5479], ["O", 0.0706, 0.2424, 0.8686], ["O", 0.9249, 0.5133, 0.6219], ["O", 0.0026, 0.6626, 0.7858], ["O", 0.321, 0.4714, 0.9513], ["Hf", 0.8787, 0.8637, 0.9092], ["O", 0.0689, 0.8822, 0.8782], ["O", 0.4969, 0.802, 0.9555], ["O", 0.8897, 0.0645, 0.5795], ["O", 0.2966, 0.7524, 0.5103], ["O", 0.753, 0.0058, 0.8039], ["O", 0.4454, 0.5545, 0.6078], ["Hf", 0.8838, 0.084, 0.7673], ["Ga", 0.7518, 0.1594, 0.5714], ["Hf", 0.8826, 0.4562, 0.7889], ["O", 0.1832, 0.2276, 0.5025], ["O", 0.0097, 0.4616, 0.7384], ["Hf", 0.2466, 0.833, 0.8883], ["O", 0.6239, 0.9022, 0.6574], ["O", 0.8292, 0.9369, 0.9697], ["Hf", 0.0719, 0.1431, 0.5492], ["O", 0.0178, 0.05, 0.4968], ["O", 0.7247, 0.713, 0.5063], ["O", 0.2543, 0.2006, 0.7122], ["O", 0.5553, 0.6333, 0.7499], ["O", 0.6959, 0.6466, 0.6356], ["Ga", 0.0643, 0.0601, 0.8693], ["O", 0.4738, 0.5606, 0.5119], ["Ga", 0.4315, 0.9952, 0.8207], ["O", 0.8012, 0.6808, 0.7132], ["O", 0.2315, 0.1545, 0.5829], ["O", 0.0931, 0.6497, 0.6761], ["Ga", 0.9446, 0.9102, 0.5959]]}, "definitions": "The barrier for holes is the channel's valence edge less the insulator's, and that for electrons is the insulator's conduction edge less the channel's. By our own rule, the glass's valence edge passes over one filled level for every 20 anions, which in oxides usually puts it 0.2 to 0.7 eV under the highest, and with nitrogen can put it further. Its conduction edge passes over up to as many empty levels that are spread over fewer than ten atoms.", "run_times": ["r²SCAN and HSE06 on the channel's crystal in our DFT code (8 atoms): 26 s on 16 vCPUs (Intel Xeon).", "melt, quench and vibrations of the glass with PET-MAD, 6 runs (112 atoms): 1,640 to 2,486 s each on 4 vCPUs (AMD EPYC).", "r²SCAN relaxation of the glass in our DFT code, 6 runs (112 atoms): 163 to 326 s each on 16 vCPUs (AMD EPYC, Intel Xeon).", "levels of the glass in our DFT code, once with HSE06 and twice with dielectric-dependent PBE0, 6 runs (112 atoms): 487 to 642 s each on 16 vCPUs (AMD EPYC).", "melt and quench of the insulator on the channel with PET-MAD, 10 runs (216 atoms): 595 to 1,636 s each on 16 vCPUs (AMD EPYC, Intel Xeon).", "r²SCAN relaxation of the stack in our DFT code, 10 runs (216 atoms): 131 to 555 s each on 16 vCPUs (AMD EPYC, Intel Xeon)."]}